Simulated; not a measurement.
{"formula": "PtP2", "space_group": "Pa-3", "property": "elastic stiffness", "method": {"name": "r²SCAN, from the stresses under strains of about 1% with the atoms relaxed, at 0 K", "program": "dft", "known_error": "In our tests of r²SCAN on semiconductors and insulators without moments, the bulk modulus was typically 6% from the measured one (167 crystals), and the shear modulus 4%, mostly too high (57)."}, "notes": ["The constants are the independent ones, in Voigt's notation.", "The first three moduli are a polycrystal's, as Hill's means of Reuss's and Voigt's bounds, and they give the sound speeds and the Debye temperature. The hydrostatic bulk modulus is a single crystal's, in the limit of zero pressure. The minimum conductivity is Cahill's estimate of what vibrations alone would carry in the same solid fully disordered, at high temperature, and isn't the crystal's.", "An elastically stable crystal can still have unstable vibrations.", "The values leave out spin–orbit coupling.", "The remaining notes are on the crystal's structure and ground state.", "The gap in r²SCAN is typically 20 to 30% too narrow, by our tests."], "caution": "The crystal's structure or ground state is in some doubt; see the notes after the results.", "structure": {"cell": {"a": 5.725}, "sites": [["Pt", "4a", 0, 0, 0], ["P", "8c", 0.3901, 0.3901, 0.3901]], "relaxed_in": "r²SCAN", "starting_structure": "a measured one from the Crystallography Open Database"}, "values": {"bulk_modulus_GPa": 192, "shear_modulus_GPa": 133, "young_modulus_GPa": 324, "poisson_ratio": 0.22, "elastically_stable": true, "elastic_constants_GPa": {"C11": 436, "C12": 69.5, "C44": 107}, "density_g_per_cm3": 9.1, "hydrostatic_bulk_modulus_GPa": 192, "bulk_modulus_bounds_GPa": [192, 192], "shear_modulus_bounds_GPa": [129, 138], "universal_anisotropy_index": 0.35, "bulk_over_shear_modulus": 1.44, "young_moduli_along_x_y_z_GPa": [417, 417, 417], "linear_compressibilities_along_x_y_z_per_TPa": [1.74, 1.74, 1.74], "longitudinal_sound_speed_km_per_s": 6.37, "transverse_sound_speed_km_per_s": 3.82, "mean_sound_speed_km_per_s": 4.23, "debye_temperature_K": 504, "minimum_lattice_thermal_conductivity_W_per_m_K": 1.2}, "measured": ["Measured: density 9.01 g/cm³."], "ground_state": {"method": "r²SCAN", "program": "dft", "energy_above_hull_meV_per_atom": 0, "magnetic_order": "none"}, "notes_on_the_results": {"notes": ["The remaining notes are on the crystal's structure and ground state.", "Learned potentials relaxed some other structures of this formula and put them higher, and DFT didn't calculate them, so one may still be lower."]}, "run_times": {"this_property": ["r²SCAN relaxation in a fixed cell for the elastic constants, 2 runs (12 atoms, 5×5×5 k-mesh, 4 steps): 11 to 21 s each on 16 vCPUs (AMD EPYC)."]}}